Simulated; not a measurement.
{"formula": "Fe3PtN", "space_group": "Pm-3m", "property": "vacancy", "of": {"defect": "Fe vacancy", "charge": 0}, "method": {"name": "r²SCAN supercell, relaxed in a fixed cell", "program": "dft", "known_error": "In 25 pure metals the vacancy's energy was 0.3 eV from the measured one on average and up to 1.1 eV off; no alloy or metallic compound was checked, and of magnetic compounds only two oxides, whose O vacancies were 0.3 and 0.9 eV too high."}, "notes": ["It is in a ferromagnetic supercell of 60 atoms that repeats every 9.4 Å.", "In the compound the chemical potential of Fe is at most its element's, and wherever it is lower, the vacancy costs less by as much.", "The values leave out spin–orbit coupling.", "The remaining notes are on the crystal's structure and ground state.", "r²SCAN can give a metal moments that are too large, or that the real one lacks, and can choose the wrong order."], "structure": {"cell": {"a": 3.847}, "sites": [["Fe", "3c", 0, 0.5, 0.5], ["Pt", "1a", 0, 0, 0], ["N", "1b", 0.5, 0.5, 0.5]], "relaxed_in": "r²SCAN", "starting_structure": "a calculated one from the Materials Project"}, "values": {"formation_energy_with_its_atom_put_in_its_element_eV": 0.79, "the_same_with_no_atom_moved_eV": 1.24, "element_as": "ferromagnetic bcc Fe (space group Im-3m)", "change_of_net_moment_muB": -1.8}, "ground_state": {"method": "r²SCAN", "program": "dft", "energy_above_hull_meV_per_atom": 0, "magnetic_order": "ferromagnetic"}, "notes_on_the_results": {"notes": ["Relaxing moves the nearest atoms: 2 N by 0.09 Å inwards.", "A learned potential (PET-OMat) gave DFT its first guess, and found no other low minimum by pushing the atoms around this vacancy."]}, "run_times": {"this_property": ["The learned potential PET-OMat, relaxations of a supercell with a vacancy (59 atoms, 1 defect position): 36 s on 16 vCPUs (AMD EPYC).", "r²SCAN relaxation in a fixed cell, 2 runs (3×3×3 k-mesh, spin-polarised, 5 steps): 1.8 min (59 atoms) and 2.4 min (60 atoms) on 16 vCPUs (AMD EPYC).", "r²SCAN single point, 2 runs (5 atoms, spin-polarised): 11 s (324 k-points) and 54 s (2,592 k-points) on 4 vCPUs (AMD EPYC).", "r²SCAN single point, 2 runs (59 atoms, spin-polarised): 78 s (3×3×3 k-mesh) and 8.1 min (6×6×6 k-mesh) on 16 vCPUs (AMD EPYC).", "Together these used 3.9 vCPU-hours.", "Its runs, timed or not, include those on the perfect crystal, but not any shared ones behind its element's energy."]}}